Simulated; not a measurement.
{"formula": "ScPt3", "space_group": "Pm-3m", "property": "relaxed structure and ground state", "method": {"name": "PBE", "program": "VASP 6.6.1", "in_general": "The crystal is relaxed with density functional theory in VASP, a plane-wave PAW code, using PBE, a GGA functional, with spin. DFT starts from a learned potential's guess (PET-MAD or PET-OMat) where that lies near the starting structure, and from the starting structure too where the guess goes far. A few collinear magnetic orders are tried wherever a moment survives, and the relaxation keeps the starting symmetry unless such an order lowers it. All this is at 0 K, for perfectly ordered crystals, without zero-point energy, spin–orbit coupling, a Hubbard U or long-range dispersion forces. VASP gives the energies, forces and stresses, and our own optimiser moves the atoms and the cell, with the stress corrected for the finite cutoff."}, "structure": {"cell": {"a": 4.006}, "sites": [["Sc", "1a", 0, 0, 0], ["Pt", "3c", 0, 0.5, 0.5]], "relaxed_in": "PBE", "starting_structure": "a measured one from the Crystallography Open Database", "before_relaxation": {"space_group": "Pm-3m", "cell": {"a": 3.954}, "sites": [["Sc", "1a", 0, 0, 0], ["Pt", "3c", 0, 0.5, 0.5]]}}, "values": {"volume_Å3_per_atom": 16.07, "density_g_per_cm3": 16.28, "formation_energy_eV_per_atom": -1.046, "band_gap_eV": 0.0, "magnetic_order": "none"}, "measured": ["Measured at an unlisted temperature: a = 3.954 Å (Bronger, Journal of the Less-Common Metals 12, 63, 1967; COD 1523300). The relaxed volume is 4.0% larger."], "notes_on_the_results": {"notes": ["Relaxed ScPt₃: space group Pm-3m, 4 atoms in the primitive cell, 16.07 Å³ per atom, 16.28 g/cm³", "Neighbours: Sc has 12 Pt at 2.83 Å [cuboctahedron]. Pt has 4 Sc at 2.83 Å and 8 Pt at 2.83 Å [cuboctahedron].", "Formation energy: −1.046 eV per atom, from hcp Sc (space group P6_3/mmc) and fcc Pt (space group Fm-3m).", "Magnetism: no moments. No lower state came from starting with parallel spins.", "Band gap (PBE): none, so it is a metal. The density of states at the Fermi level, averaged over about 0.1 eV, is 0.77 per eV per atom."]}, "run_times": {"this_calculation": ["VASP, PBE single point, 3 runs (4 atoms, light settings): from 13 s (500 k-points) to 24 s (500 k-points, spin-polarised) on 16 vCPUs (AMD EPYC), summing to 56 s.", "The learned potential PET-OMat, finite-difference Hessian to precondition DFT's relaxation, 2 runs (4 atoms): 8 s each on 4 vCPUs.", "VASP, PBE relaxation, 2 runs (4 atoms, 2 steps): 23 s (500 k-points) and 40 s (13×13×13 k-mesh) on 16 vCPUs (AMD EPYC).", "VASP, PBE single point with band energies (4 atoms, 686 k-points, bands at 100 k-points): 33 s on 16 vCPUs (AMD EPYC).", "Together these used 42 vCPU-minutes."]}}